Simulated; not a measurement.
{"formula": "La2Pt9Zn", "space_group": "Cmmm", "property": "relaxed structure and formation energy", "method": {"name": "r²SCAN", "program": "our DFT code", "known_error": "On alloys and other crystals with few anions or none in our tests, it missed measured formation enthalpies by 0.05 eV per atom and volumes by 1.5% on average. Its competing phases and elements may have used any of our builds. Put on one zero, their energies agreed within 0.13 meV per atom in nine of ten, but about one magnetic run in fifty ended in another state."}, "notes": ["A learned potential took the relaxation's first steps, and DFT finished it. No distortion of lower symmetry was looked for, except any that an order of spins or orbitals brings, so the crystal may be unstable against one.", "The values with spin–orbit coupling rest on a further run, with no atom moved. All the others leave it out. In our tests on six compounds, our DFT code and VASP differed by 0.01 eV per atom on average in the coupling's effect on the formation energy.", "The hull is built from a list of measured and predicted phases of these elements, in the same method. Most of those were relaxed by a learned potential and then loosely by DFT, which in a few left the potential's cell as it was.", "In our tests the cohesive energies of 22 transition metals missed by 0.4 eV per atom on average, and a compound carries its elements' errors in proportion.", "The states at the Fermi level are averaged over about 0.1 eV.", "A label such as Pt1 counts that element's sites, in the structure's order.", "The formation energy is relative to double hcp La, fcc Pt and hcp Zn.", "Our list of phases has no other structure of this formula, so none was compared."], "structure": {"cell": {"a": 5.464, "b": 9.195, "c": 8.85}, "sites": [["La", "4k", 0, 0, 0.2393], ["Pt", "2b", 0.5, 0, 0], ["Pt", "4e", 0.25, 0.25, 0], ["Pt", "4f", 0.25, 0.25, 0.5], ["Pt", "8n", 0, 0.3338, 0.2541], ["Zn", "2c", 0.5, 0, 0.5]], "relaxed_in": "r²SCAN", "before_relaxation": {"source": "a guess, made by putting other elements into another crystal's structure, and relaxing or resizing it with learned potentials", "space_group": "Cmmm", "cell": {"a": 5.48, "b": 9.201, "c": 8.834}, "sites": [["La", "4k", 0, 0, 0.2413], ["Pt", "2b", 0.5, 0, 0], ["Pt", "4e", 0.25, 0.25, 0], ["Pt", "4f", 0.25, 0.25, 0.5], ["Pt", "8n", 0, 0.3364, 0.254], ["Zn", "2c", 0.5, 0, 0.5]]}}, "values": {"formation_energy_eV_per_atom": -0.873, "energy_above_hull_meV_per_atom": 0, "cohesive_energy_eV_per_atom": 5.91, "band_gap_eV": 0.0, "states_at_fermi_level_per_eV_per_atom": 0.43, "unenhanced_sommerfeld_coefficient_mJ_per_K2_per_mol_of_atoms": 1.0, "density_g_per_cm3": 15.68, "volume_Å3_per_atom": 18.53, "magnetic_order": "none", "formation_energy_with_spin_orbit_eV_per_atom": -0.842, "band_gap_with_spin_orbit_eV": 0.0, "states_at_fermi_level_with_spin_orbit_per_eV_per_atom": 0.45, "dimensions_of_bonding": 3, "is_polar": false, "nearest_neighbours_Å": {"Pt–Zn": 2.66, "Pt–Pt": 2.67, "La–Pt": 3.07}, "neighbours": {"La": "16 Pt at 3.07 to 3.53 Å and 2 Zn at 3.58 Å", "Pt1": "8 Pt (4 at 2.67 and 4 at 2.72 Å) and 4 La at 3.46 Å [icosahedron]", "Pt2": "8 Pt (2 at 2.67, 2 at 2.73 and 4 at 2.74 Å) and 4 La at 3.41 Å [icosahedron]", "Pt3": "2 Zn at 2.67 Å, 6 Pt (4 at 2.68 and 2 at 2.73 Å) and 4 La at 3.53 Å [distorted icosahedron]", "Pt4": "1 Zn at 2.66 Å, 8 Pt at 2.68 to 3.14 Å and 3 La (1 at 3.07 and 2 at 3.13 Å)", "Zn": "8 Pt (4 at 2.66 and 4 at 2.67 Å) and 4 La at 3.58 Å [icosahedron]"}, "lowest_mixture_of_other_formulas": [{"formula": "LaPt5", "space_group": "P6/mmm", "share_of_atoms": 0.5, "formation_energy_eV_per_atom": -0.83, "structure_is_from": "the Materials Project"}, {"formula": "LaPt4Zn", "space_group": "Cmmm", "share_of_atoms": 0.5, "formation_energy_eV_per_atom": -0.914, "structure_is_by_analogy": true}], "energy_above_that_mixture_meV_per_atom": -1}, "notes_on_the_results": {"notes": ["The relaxed crystal is itself among the listed phases, one built by analogy with a form of La₂Ni₉Al.", "No lower state came from starting with parallel or opposed spins."]}, "run_times": {"relaxation_and_ground_state": ["The learned potential PET-MAD, first guess at the structure, which DFT may not use (12 atoms): 10 s on 4 vCPUs (Intel Xeon).", "Our DFT code, r²SCAN single point, 8 runs (12 atoms): from 21 s (192 k-points, light settings) to 61 s (384 k-points) on 4 vCPUs (Intel Xeon), summing to 4.9 min.", "Our DFT code, r²SCAN single point, 4 runs (spin-polarised, light settings): from 15 s (12 atoms, 144 k-points) to 66 s (24 atoms, 72 k-points) on 16 vCPUs (Intel Xeon), summing to 2.6 min.", "Our DFT code, r²SCAN relaxation (12 atoms, 180 k-points, 5 steps): 15 s on 16 vCPUs (Intel Xeon).", "Our DFT code, r²SCAN single point with band energies (12 atoms, 180 k-points, bands at 188 k-points): 20 s on 16 vCPUs (Intel Xeon).", "Our DFT code, r²SCAN single point with density of states (12 atoms, 108 k-points, 864-point k-mesh for the density of states): 24 s on 16 vCPUs (Intel Xeon).", "Our DFT code, r²SCAN+SOC single point with density of states (12 atoms, 108 k-points, 864-point k-mesh for the density of states): 70 s on 16 vCPUs (Intel Xeon).", "Together these used 96 vCPU-minutes."]}}